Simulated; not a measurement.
{"formula": "Be4TeO7", "space_group": "F-43m", "property": "Seebeck coefficient against doping and temperature", "of": {"carriers": "electrons"}, "method": {"name": "Boltzmann equation at a constant relaxation time, on r²SCAN's bands with spin–orbit coupling", "program": "The DFT code and BoltzTraP2 26.3.1", "known_error": "In our only tests with gaps over 1 eV in r²SCAN, on three oxides and TiCoSb, whose gaps reach 2.2 eV, it fell short of all 14 measured coefficients, typically by a third."}, "notes": ["BoltzTraP2 interpolated the bands from 48 k-points that symmetry leaves distinct, and misses further points near the edges by about 1 meV.", "Each mass is that of one parabolic band with as many electrons and the same conductivity or Seebeck coefficient.", "While one sign of carrier conducts, the coefficient depends on how the relaxation time changes with energy, and not on its length. The second set of values has scattering in proportion to the density of states, which in doped crystals missed measurements by more, nearly always falling short, and sometimes had the wrong sign.", "The highest power factor is sought among the dopings of 10¹⁷ to 10²¹ per cm³ that give the coefficient the carriers' own sign, and leave the Fermi level within 0.5 eV of the gap.", "Doping only moves the Fermi level in the static crystal's bands, which is crude at 10²¹ per cm³. Phonon drag and polarons are left out, and whether the crystal can be so doped or so heated isn't calculated.", "The remaining notes are on the crystal's structure and ground state.", "The gap in r²SCAN is typically 20 to 30% too narrow, by our tests."], "caution": "Some of these results are doubtful; see the notes after them.", "values": {"net_doping_per_cm3": [1e+18, 1e+19, 1e+20, 1e+21], "seebeck_coefficient_microvolt_per_K": {"300 K": [-356, -170, -49, null], "600 K": [-446, -252, -93, null], "900 K": [-500, -304, -130, null]}, "seebeck_coefficient_with_scattering_by_density_of_states_microvolt_per_K": {"300 K": [-307, -131, -29, null], "600 K": [-397, -206, -60, null], "900 K": [-449, -255, -88, null]}, "conductivity_over_relaxation_time_1e18_per_ohm_m_s": {"300 K": [0.081, 0.8, 7.5, null], "600 K": [0.078, 0.78, 7.4, null], "900 K": [0.076, 0.76, 7.2, null]}, "fermi_level_above_the_conduction_band_bottom_eV": {"300 K": [-0.04, 0.03, 0.22, null], "600 K": [-0.14, -0.01, 0.21, null], "900 K": [-0.26, -0.07, 0.19, null]}, "conductivity_mass_in_electron_masses": {"300 K": [0.35, 0.35, 0.38, null], "600 K": [0.36, 0.36, 0.38, null], "900 K": [0.37, 0.37, 0.39, null]}, "seebeck_mass_in_electron_masses": {"300 K": [0.34, 0.34, 0.35, null], "600 K": [0.35, 0.35, 0.35, null], "900 K": [0.35, 0.35, 0.36, null]}, "highest_power_factor_over_relaxation_time_1e10_W_per_m_K2_s": {"300 K": 2.4, "600 K": 6.7, "900 K": 12}, "doping_at_that_power_factor_per_cm3": {"300 K": 2e+19, "600 K": 5e+19, "900 K": 9e+19}, "seebeck_coefficient_at_that_power_factor_microvolt_per_K": {"300 K": -133, "600 K": -133, "900 K": -134}, "gap_of_these_bands_eV": 2.39}, "structure": {"cell": {"a": 7.581}, "sites": [["Be", "16e", 0.373, 0.373, 0.373], ["Te", "4a", 0, 0, 0], ["O", "4c", 0.25, 0.25, 0.25], ["O", "24f", 0.2533, 0, 0]], "relaxed_in": "r²SCAN", "starting_structure": "a measured one from the Crystallography Open Database"}, "ground_state": {"method": "r²SCAN", "program": "dft", "energy_above_hull_meV_per_atom": 0, "magnetic_order": "none"}, "notes_on_the_results": {"notes": ["The bands have a gap of 2.39 eV, against a gap of 2.39 eV without spin–orbit coupling.", "Within 0.3 eV of their bottom, the conduction bands have minima at Γ (one valley).", "A null Seebeck coefficient at one doping is where the Fermi level would lie over 0.5 eV beyond the gap, which wasn't calculated."]}, "run_times": {"this_property": ["r²SCAN+SOC single point with band energies, 2 runs (12 atoms, 5×5×5 k-mesh): 6 s (bands at 20 k-points) and 7 s (bands at 46 k-points) on 16 vCPUs (AMD EPYC).", "r²SCAN+SOC single point with band energies (12 atoms, 5×5×5 k-mesh, bands at 10 k-points): 8 s on 4 vCPUs (AMD EPYC).", "BoltzTraP2, band interpolation and Boltzmann transport (12 atoms, 14 bands, 48 irreducible k-points): 8 s on 4 vCPUs (AMD EPYC).", "BoltzTraP2, band interpolation and search for valleys (12 atoms, 14 bands, 48 irreducible k-points): 3 s on 4 vCPUs (AMD EPYC).", "Together these used 4.7 vCPU-minutes."]}}